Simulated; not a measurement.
{"material": "amorphous SiO₂/largely crystalline HfO₂ with an oxide layer of Mg, at 10.9×10¹⁴ cations/cm²", "family": "thinner and thicker dipole layers between amorphous silica and largely crystalline hafnia", "design": {"dopant": "Mg", "codopant": null, "share": 50, "cations": 12}, "added_cations_1e14_per_cm2": {"Mg": 10.88}, "method": "Learned potentials made this structure. NEP89 quenched the two films, and PET-MAD relaxed them, and then, with every mass set to 25 u, melted the middle of the stack at 5000 K, held it at 3200 K for 4.5 ps, cooled it to 1400 K in 9 ps and then to 100 K, and relaxed it. r²SCAN at 500 eV (PAW, Γ point, dipole correction) then relaxed it for up to 12 steps, towards 0.12 eV/Å. Atoms tagged 0 stayed where the potentials put them, and those tagged 2 moved as one body. The undoped stacks' and crystalline oxides' values were calculated beforehand in the DFT code, with the same PAW files. A threshold shift is the vacuum step of a blank, which is the same stack with a layer of HfO₂, less this stack's. The blank's layer has as many cations as this one. What HSE06 adds to the blank is taken from a blank with eight. No cell was tested for whether bonds still join the silica to the hafnia.", "check_against_measurements": "At this dose the method failed its check. With La, Al and Y, mean shifts from the blank were 0.37 V off, where predicting no shift gives 0.29, though the three came out in the measured order. From the stack with no layer, which wasn't the check's zero, they were 0.20 V off. The measured values were interpolated or scaled from other doses, and the other elements and quantities are unchecked at this one. Measured with Mg alone, in other stacks: −0.2 V (Ritzenthaler et al., ICICDT 2015) and −0.5 V (Sato et al., VLSI Symposium 2008), both at unknown doses.", "limits": "There is no silicon channel, gate metal or fixed charge, and the layer was put at the interface by hand. The potentials have no explicit long-range electrostatics. PET-MAD's energies favour large dipoles more than r²SCAN's do, so it probably exaggerates differences between layers. The slab's free faces can set its gap. The melt's height is fixed by an assumed volume for each oxide, which the added thickness mostly repeats.", "note": "This is one small glass. Its step scatters from glass to glass by 0.6 to 1.2 V, depending on the layer, so only the mean of many is a prediction. A state's shares are as the DFT code divides it among the atoms, and another division would give other shares.", "zero_of_the_shifts": "The blank only adds HfO₂ to HfO₂, which should shift nothing, yet its vacuum step lies 0.41 ± 0.05 V from that of the stack with no layer, for an unknown cause. So the zero of these shifts is unsure by about that much, and those from the blank were mostly more negative than the measured ones.", "threshold_shift_of_all_cells_V": {"mean": -0.498, "standard_error": 0.091, "cells": 128, "mean_from_the_stack_with_no_layer": -0.088}, "r2SCAN": {"vacuum_step_hafnia_less_silica_eV": -1.458, "slab_gap_eV": 4.091, "highest_filled_state_shares": {"Si": 0.02, "O": 0.94, "Hf": 0.01, "Mg": 0.02}, "lowest_empty_state_shares": {"Si": 0.0, "O": 0.39, "Hf": 0.6, "Mg": 0.01}, "threshold_shift_V": -0.2, "largest_force_left_eV_per_angstrom": 0.119, "dopants": {"Mg": {"effective_coordination_number": 4.24, "oxygen_bond_angstrom": 2.049, "share_of_its_oxygens_on_Si": 0.39, "share_of_its_oxygens_on_Hf": 0.67}}, "Si_O_Si_bridges": 41, "oxygens_on_one_Si": 14, "O_O_bonds": 0}, "structure_from_the_learned_potentials": {"cell_angstrom": [10.5, 10.5, 29.0], "elements": "Si O Si Si Si O O O O Si O O Si O O O O O Si O O Si O O Si Si O Si O Si O O O O Si O O Si O Si O O O Si Si O Si Si Si O Si O O O Si O O O O O O O O Si O O O O O Si O O Hf O Hf O O O O O O Hf O O O Hf Hf O Hf O O Hf Hf Hf O O Hf O Hf O O Hf Hf Hf O Hf O O O Hf O O Hf Hf Hf O O O O O O Hf O O Hf O O O O O O O O O O Hf O O Hf Hf O O O O O O Mg O Mg O O O O O Mg O Mg Mg Mg O Mg O Mg Mg Mg Mg O Mg", "tags": "000010011100010000011100110110011101101110000110110000111001101111001000221212122212212122222111211121122122221122122121122111222221111112111111111111111111111111111111", "positions_angstrom": [[8.664, 9.329, 6.419], [10.185, 8.838, 6.358], [7.684, 6.596, 6.272], [7.259, 2.282, 8.698], [6.855, 8.09, 12.755], [2.057, 10.131, 6.34], [5.978, 1.662, 7.904], [3.359, 6.556, 12.339], [3.941, 9.346, 12.708], [2.796, 2.379, 9.248], [9.453, 3.037, 5.425], [3.985, 9.291, 7.815], [4.941, 5.082, 6.445], [9.976, 10.186, 9.526], [10.035, 4.465, 7.674], [1.264, 8.725, 8.404], [8.048, 9.364, 7.939], [1.68, 3.224, 8.472], [7.469, 8.053, 8.739], [0.544, 7.246, 12.969], [3.752, 7.376, 9.948], [3.326, 1.975, 12.192], [6.226, 5.941, 5.929], [8.746, 0.332, 5.809], [5.246, 4.337, 9.359], [4.493, 6.616, 11.226], [8.416, 2.32, 7.583], [8.564, 10.308, 10.347], [4.194, 3.136, 9.412], [5.539, 1.998, 6.359], [4.389, 0.881, 6.088], [1.147, 4.062, 12.791], [8.415, 7.713, 12.543], [7.696, 1.215, 9.909], [3.386, 0.126, 7.13], [2.373, 2.019, 10.798], [0.668, 4.779, 10.171], [2.026, 5.938, 6.293], [7.786, 8.824, 10.185], [5.012, 10.054, 11.776], [6.765, 3.687, 9.342], [6.88, 1.986, 5.436], [7.811, 8.13, 5.671], [4.512, 8.522, 9.117], [0.859, 4.606, 8.588], [9.052, 0.236, 11.83], [8.054, 3.449, 14.983], [1.22, 8.806, 6.782], [0.059, 4.218, 11.613], [5.038, 5.185, 10.691], [9.922, 4.499, 6.045], [8.8, 5.603, 5.65], [1.813, 5.718, 7.894], [5.887, 7.891, 8.598], [9.8, 7.035, 11.979], [7.238, 2.846, 13.687], [6.484, 9.689, 12.458], [4.932, 5.23, 8.049], [3.539, 5.602, 5.827], [10.244, 7.655, 10.48], [2.311, 1.178, 13.167], [0.9, 5.006, 5.529], [4.892, 9.687, 10.206], [0.548, 8.97, 9.869], [9.471, 5.426, 11.899], [5.877, 7.301, 11.717], [4.967, 3.49, 6.135], [1.839, 7.519, 6.04], [1.448, 9.557, 11.074], [8.409, 1.913, 6.012], [7.998, 6.759, 7.887], [3.024, 1.074, 8.373], [6.108, 5.256, 22.049], [7.22, 3.506, 21.758], [10.03, 0.033, 19.476], [9.941, 0.003, 21.561], [5.255, 3.187, 17.774], [7.551, 1.757, 23.572], [5.747, 0.35, 17.554], [4.742, 1.753, 23.524], [9.94, 3.499, 21.557], [3.444, 0.003, 23.147], [1.894, 6.511, 17.287], [1.972, 0.002, 21.755], [7.222, 0.008, 21.759], [9.552, 1.524, 16.566], [0.857, 1.753, 22.038], [0.79, 5.179, 19.867], [0.858, 8.753, 22.04], [2.3, 8.754, 23.57], [2.299, 1.756, 23.564], [8.696, 3.503, 23.145], [0.858, 5.252, 22.039], [4.347, 3.233, 19.505], [6.1, 1.869, 19.942], [3.105, 8.082, 19.368], [6.109, 8.757, 22.047], [2.121, 8.765, 14.484], [4.698, 6.854, 19.237], [7.42, 7.134, 17.203], [4.692, 0.006, 21.564], [1.207, 7.02, 19.048], [10.225, 3.537, 19.316], [8.696, 0.005, 23.147], [7.553, 5.254, 23.575], [8.888, 8.493, 17.161], [9.994, 1.754, 23.517], [4.743, 5.255, 23.523], [1.97, 7.003, 21.757], [6.106, 1.756, 22.048], [4.809, 4.928, 15.16], [3.855, 3.354, 12.836], [3.445, 7.002, 23.149], [3.442, 3.503, 23.148], [6.715, 0.004, 19.197], [9.939, 7.002, 21.557], [4.742, 8.753, 23.52], [0.785, 8.964, 19.929], [2.299, 5.253, 23.569], [8.475, 4.277, 18.894], [2.94, 10.48, 16.383], [8.698, 7.004, 23.148], [7.552, 8.76, 23.574], [3.457, 1.486, 19.041], [3.993, 1.557, 16.95], [0.127, 2.89, 17.514], [4.691, 7.004, 21.564], [9.994, 5.251, 23.514], [4.691, 3.503, 21.565], [1.971, 3.505, 21.752], [9.994, 8.748, 23.516], [3.538, 5.037, 19.003], [8.539, 1.401, 18.709], [8.303, 10.255, 16.218], [5.792, 8.797, 19.834], [1.143, 9.789, 15.848], [9.79, 7.152, 18.466], [7.22, 7.007, 21.764], [6.237, 6.317, 15.712], [3.256, 5.102, 16.627], [0.568, 1.723, 19.974], [6.142, 5.535, 19.88], [2.835, 3.101, 16.394], [9.624, 3.126, 14.961], [7.618, 4.953, 15.311], [0.073, 10.302, 17.568], [2.808, 4.968, 13.225], [4.797, 6.553, 17.209], [1.108, 3.246, 14.765], [9.901, 2.743, 11.48], [4.942, 1.342, 15.091], [0.43, 0.975, 15.193], [8.381, 9.362, 19.043], [10.355, 8.169, 15.871], [7.196, 2.924, 18.313], [6.438, 7.68, 14.286], [2.238, 8.317, 12.521], [3.49, 10.387, 14.306], [3.276, 10.047, 19.917], [7.62, 2.447, 16.274], [0.631, 0.893, 11.701], [2.015, 5.234, 15.011], [5.247, 3.146, 14.191], [1.059, 6.968, 14.884], [6.653, 0.671, 15.828], [8.24, 2.011, 12.133], [4.746, 1.174, 11.894], [8.024, 6.154, 18.985]]}, "structure_after_r2SCAN": {"cell_angstrom": [10.5, 10.5, 29.0], "elements": "Si O Si Si Si O O O O Si O O Si O O O O O Si O O Si O O Si Si O Si O Si O O O O Si O O Si O Si O O O Si Si O Si Si Si O Si O O O Si O O O O O O O O Si O O O O O Si O O Hf O Hf O O O O O O Hf O O O Hf Hf O Hf O O Hf Hf Hf O O Hf O Hf O O Hf Hf Hf O Hf O O O Hf O O Hf Hf Hf O O O O O O Hf O O Hf O O O O O O O O O O Hf O O Hf Hf O O O O O O Mg O Mg O O O O O Mg O Mg Mg Mg O Mg O Mg Mg Mg Mg O Mg", "tags": "000010011100010000011100110110011101101110000110110000111001101111001000221212122212212122222111211121122122221122122121122111222221111112111111111111111111111111111111", "positions_angstrom": [[8.664, 9.329, 6.419], [10.185, 8.838, 6.358], [7.684, 6.596, 6.272], [7.259, 2.282, 8.698], [6.802, 8.202, 12.67], [2.057, 10.131, 6.34], [5.978, 1.662, 7.904], [3.315, 6.546, 12.277], [3.878, 9.324, 12.672], [2.778, 2.373, 9.237], [9.453, 3.037, 5.425], [3.985, 9.291, 7.815], [4.941, 5.082, 6.445], [9.939, 10.214, 9.508], [10.035, 4.465, 7.674], [1.264, 8.725, 8.404], [8.048, 9.364, 7.939], [1.68, 3.224, 8.472], [7.469, 8.053, 8.739], [0.472, 7.158, 12.808], [3.734, 7.368, 9.912], [3.13, 1.95, 12.119], [6.226, 5.941, 5.929], [8.746, 0.332, 5.809], [5.232, 4.331, 9.361], [4.473, 6.621, 11.192], [8.416, 2.32, 7.583], [8.525, 10.308, 10.327], [4.163, 3.143, 9.456], [5.539, 1.998, 6.359], [4.389, 0.881, 6.088], [0.842, 4.008, 12.686], [8.359, 7.789, 12.51], [7.633, 1.194, 9.897], [3.386, 0.126, 7.13], [2.224, 1.976, 10.721], [0.622, 4.826, 10.152], [2.026, 5.938, 6.293], [7.743, 8.836, 10.182], [4.91, 10.096, 11.744], [6.751, 3.68, 9.34], [6.88, 1.986, 5.436], [7.811, 8.13, 5.671], [4.512, 8.522, 9.117], [0.859, 4.606, 8.588], [8.99, 0.253, 11.81], [7.7, 3.559, 14.661], [1.22, 8.806, 6.782], [-0.184, 4.229, 11.474], [5.065, 5.201, 10.687], [9.922, 4.499, 6.045], [8.8, 5.603, 5.65], [1.813, 5.718, 7.894], [5.887, 7.891, 8.598], [9.683, 7.045, 11.865], [6.902, 2.949, 13.37], [6.414, 9.798, 12.384], [4.932, 5.23, 8.049], [3.539, 5.602, 5.827], [10.128, 7.672, 10.375], [2.121, 1.112, 13.054], [0.9, 5.006, 5.529], [4.841, 9.707, 10.185], [0.491, 8.973, 9.83], [9.252, 5.468, 11.722], [5.832, 7.363, 11.67], [4.967, 3.49, 6.135], [1.839, 7.519, 6.04], [1.378, 9.523, 11.049], [8.409, 1.913, 6.012], [7.998, 6.759, 7.887], [3.024, 1.074, 8.373], [5.646, 5.364, 21.642], [6.758, 3.614, 21.352], [9.611, 0.127, 19.075], [9.479, 0.112, 21.154], [4.868, 3.37, 17.373], [7.088, 1.865, 23.166], [5.333, 0.454, 17.236], [4.279, 1.861, 23.118], [9.478, 3.607, 21.15], [2.982, 0.111, 22.741], [1.51, 6.73, 16.866], [1.509, 0.11, 21.349], [6.759, 0.116, 21.352], [9.144, 1.586, 16.167], [0.394, 1.861, 21.631], [0.362, 5.282, 19.456], [0.396, 8.861, 21.634], [1.837, 8.862, 23.163], [1.837, 1.864, 23.157], [8.234, 3.611, 22.739], [0.396, 5.36, 21.632], [3.975, 3.485, 19.11], [5.705, 1.999, 19.545], [2.715, 8.243, 18.986], [5.647, 8.865, 21.64], [1.903, 8.789, 14.332], [4.346, 7.09, 18.869], [7.034, 7.182, 16.981], [4.23, 0.114, 21.158], [0.85, 7.131, 18.657], [9.821, 3.633, 18.907], [8.233, 0.114, 22.741], [7.09, 5.362, 23.168], [8.48, 8.567, 16.785], [9.531, 1.862, 23.11], [4.28, 5.363, 23.116], [1.508, 7.111, 21.35], [5.643, 1.864, 21.641], [4.493, 5.024, 14.911], [3.555, 3.394, 12.662], [2.982, 7.11, 22.742], [2.98, 3.611, 22.741], [6.335, 0.138, 18.845], [9.476, 7.11, 21.15], [4.28, 8.861, 23.113], [0.392, 9.085, 19.527], [1.837, 5.361, 23.162], [8.077, 4.393, 18.514], [2.49, 10.63, 16.172], [8.236, 7.112, 22.742], [7.09, 8.868, 23.167], [3.058, 1.722, 18.718], [3.576, 1.698, 16.649], [-0.276, 2.98, 17.103], [4.229, 7.112, 21.157], [9.532, 5.359, 23.107], [4.229, 3.612, 21.158], [1.509, 3.613, 21.345], [9.532, 8.857, 23.11], [3.068, 5.22, 18.579], [8.116, 1.494, 18.34], [7.882, 10.342, 15.887], [5.431, 8.863, 19.446], [0.744, 9.886, 15.484], [9.446, 7.283, 18.081], [6.758, 7.115, 21.357], [5.904, 6.416, 15.459], [2.947, 5.232, 16.333], [0.141, 1.821, 19.574], [5.63, 5.552, 19.493], [2.427, 3.231, 16.107], [9.258, 3.213, 14.625], [7.281, 5.056, 15.022], [-0.318, 10.418, 17.184], [2.475, 4.998, 12.994], [4.406, 6.763, 16.86], [0.746, 3.462, 14.673], [9.633, 2.8, 11.221], [4.565, 1.447, 14.829], [-0.056, 0.987, 14.747], [7.979, 9.455, 18.655], [9.945, 8.293, 15.486], [6.792, 3.042, 17.939], [6.333, 7.86, 14.2], [2.167, 8.265, 12.422], [3.245, 10.364, 14.191], [2.733, 10.25, 19.514], [7.231, 2.54, 15.925], [0.498, 0.873, 11.685], [1.702, 5.314, 14.771], [4.958, 3.262, 13.961], [0.812, 7.049, 14.795], [6.252, 0.754, 15.508], [8.045, 2.018, 11.97], [4.579, 1.198, 11.84], [7.684, 6.272, 18.689]]}, "run_times": ["melt and quench of 2 cells with the learned potential PET-MAD, 64 runs (168 atoms): 2,048 to 5,435 s each on 4 vCPUs (AMD EPYC, Intel Xeon).", "r²SCAN relaxation, 128 runs (168 atoms): 111 to 1,016 s each on 16 vCPUs (AMD EPYC, Intel Xeon).", "HSE06 single point, 4 runs (168 atoms): 385 to 671 s each on 16 vCPUs (AMD EPYC, Intel Xeon)."]}